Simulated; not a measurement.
{"what": "The passage of one Re atom through monolayer 1H-MoS₂ with three empty S columns about one ring.", "series": ["Metals through monolayer 1H-MoS₂ with three empty S columns about one ring (the metal changes)", "Re through openings in monolayer 1H-MoS₂ (the opening changes)"], "method": "Plane-wave PAW DFT in our DFT code, with a smooth cutoff about 450 eV, Gaussian smearing of 0.01 eV, a dipole correction and a search for lower electronic states at each minimum and top. Structures, and every value that names no other method, are from r²SCAN+rVV10 on Γ alone, at its own lattice constant. The values of HSE06+rVV10, rev-vdW-DF2, RPBE are single points at those structures, and not their own minima or saddles. HSE06's rVV10 has our DFT code's own fitted damping. RPBE has no dispersion. Each value under energies includes the change that r²SCAN+rVV10 gave on a Γ-centred 3×3 k-mesh. The periodic cell is neutral, with one guest, and the sheet free-standing, with no substrate, metal film or field. Energies are static, with no zero-point or thermal terms, and with collinear spin and no spin–orbit coupling.", "search": "The learned potential PET-MAD-S 1.6 proposed the structures: it dropped the atom on up to ten spots of each face (or of one, where they're alike) and put it at 16 random places in the sheet, all within 2.4 Å of the defect's middle, and relaxed 6 ways through, of which 2 had their minima relaxed in DFT. The minima and tops given here were then relaxed in r²SCAN+rVV10, with every atom free and the cell fixed, the tops by a climbing elastic band. The atom was also dropped into the widest channel in r²SCAN+rVV10 itself. The path is the lowest over all those hops, which may be joined through copies by symmetry. Hops that looked far lower than the highest weren't climbed. No path was tried on which the atom stays behind in place of one of the sheet's, so a lower route may exist.", "lab_check": "The barriers are unchecked, as we found no measured one for a metal's passage through a known opening. Against related measurements, mostly on supported sheets or bulk crystals, r²SCAN+rVV10 missed two of our marks. Taking a top under the free atom's energy plus 0.3 eV as passable, it gave 4 of 5 reported outcomes (3 of them inferred with DFT's help), but not the only one that was blocked, Au at bilayer silica. For K on graphene it gave a binding 46% (0.46 eV) stronger, and a height just over 7% lower, than those on graphite, against marks of 25% and 7%. It met our marks on 6 bond lengths in graphene's holes (1.2% off on average; 4 are EXAFS fits of N-doped carbon powders) and on adatoms' sites and magnetism (5 of 6 right, but not Co's site).", "known_errors": "The search can miss a lower path or minimum. A second one, with other random starts and twice the effort, moved 5 of 58 random cases' barriers by over 0.1 eV: one down by 0.4 eV (53%), and four up by 8 to 14%. Another learned potential led DFT to a barrier over 0.1 eV lower in 2 of 27 (by 4 to 5%), and to such a deeper minimum in 1 of 28 (by 7% of its binding). Cells about twice as large moved 10 barriers by 0.05 eV on average (1.5% of their mean, but 45% of the smallest), and their binding energies by up to 7%, though the cases that depend most on the k-mesh weren't among them. In 4 cases VASP, on the same structures, differed by up to 0.02 eV in the barrier (at most 8%) and up to 0.13 eV in the binding energy (29% of that one).", "definitions": "A minimum counts if the guest has pulled none of the sheet's atoms from its place and lies within 3.2 Å of the defect's axis, or else only where no other was found. A landing is the lowest such one that an atom dropped from that side relaxed into, which can lie within the sheet, or at which the proposed paths stopped at over 2.1 Å from the middle on that side, if the way from there has the same top. A barrier is the path's top over that landing, so it leaves out the energy to get away again afterwards. The binding energy is the free atom's and the empty sheet's, less that of the deepest minimum that counts, which needn't lie on the path. A height is over the sheet's middle plane, as that lies about the atom. The solid metal is hcp Re.", "empty_sheet": {"cell": "Mo27S48", "unstrained_lattice_constant_A": 3.172, "faces_are_alike": true, "widest_straight_channel_radius_to_the_nuclei_A": 1.84, "cell_moment_muB": {"r²SCAN+rVV10": 2.0, "HSE06+rVV10": 2.0, "rev-vdW-DF2": 0.0, "RPBE": 2.0}, "highest_filled_and_lowest_empty_level_from_the_upper_vacuum_eV": {"r²SCAN+rVV10": [-5.76, -5.4], "HSE06+rVV10": [-6.04, -5.14]}, "about": "This is the lowest form that was found from starts near the plain cut. One whose atoms have hopped to other sites could be lower.", "largest_move_as_the_opening_relaxed_A": 0.34}, "free_atom_moment_muB": {"r²SCAN+rVV10": 5.0, "HSE06+rVV10": 5.0, "rev-vdW-DF2": 5.0, "RPBE": 5.0}, "outcome": "A trap lies on the path, out of which the atom has to climb about 1.2 eV in r²SCAN+rVV10, more than the barrier from above. In r²SCAN+rVV10 the opening holds the atom 4.9 eV more tightly than the perfect sheet does, so getting away costs more than passing.", "energies": {"barrier_from_above_eV": {"r²SCAN+rVV10": 0.92, "HSE06+rVV10": 0.89, "rev-vdW-DF2": 0.92, "RPBE": 1.11}, "binding_energy_eV": {"r²SCAN+rVV10": 6.59, "HSE06+rVV10": 6.21, "rev-vdW-DF2": 7.02, "RPBE": 5.77}, "top_over_the_free_atom_eV": {"r²SCAN+rVV10": -5.67, "HSE06+rVV10": -5.32, "rev-vdW-DF2": -6.1, "RPBE": -4.66}, "deepest_minimum_over_the_solid_metal_eV": {"r²SCAN+rVV10": 1.37}, "top_over_the_solid_metal_eV": {"r²SCAN+rVV10": 2.29}, "deepest_minimum_over_an_adatom_on_the_perfect_sheet_eV": {"r²SCAN+rVV10": -4.9, "HSE06+rVV10": -4.89, "rev-vdW-DF2": -5.16, "RPBE": -4.79}, "top_over_an_adatom_on_the_perfect_sheet_eV": {"r²SCAN+rVV10": -3.98, "HSE06+rVV10": -4.0, "rev-vdW-DF2": -4.24, "RPBE": -3.68}}, "agreement": {"barrier_from_above": "The 4 functionals span 0.22 eV (24% of r²SCAN+rVV10's value), and agree on the sign.", "binding_energy": "The 4 functionals span 1.25 eV (19% of r²SCAN+rVV10's value), and agree on the sign.", "top_over_the_free_atom": "The 4 functionals span 1.44 eV (25% of r²SCAN+rVV10's value), and agree on the sign."}, "landing_from_above": {"height_A": 1.28, "nearest_neighbours_A": {"Mo": [2.38, 2.38, 2.51, 3.08]}, "guest_hirshfeld_moment_muB": 0.28, "guest_bader_charge_e": -0.28, "sheet_bonds_opened": ["Mo–Mo from 2.81 to 3.55 Å", "Mo–Mo from 2.84 to 3.45 Å"], "largest_move_of_a_sheet_atom_A": 0.63, "cell_moment_muB": {"r²SCAN+rVV10": 1.0, "HSE06+rVV10": 1.0, "rev-vdW-DF2": 1.0, "RPBE": 1.0}, "highest_filled_and_lowest_empty_level_from_the_upper_vacuum_eV": {"r²SCAN+rVV10": [-5.52, -5.01], "HSE06+rVV10": [-5.87, -4.92]}}, "top_of_the_path": {"height_A": -0.03, "nearest_neighbours_A": {"S": [2.28, 2.28], "Mo": [2.44, 2.58, 2.62, 2.97]}, "guest_hirshfeld_moment_muB": 0.05, "guest_bader_charge_e": 0.05, "sheet_bonds_opened": ["Mo–Mo from 2.84 to 3.67 Å", "Mo–S from 2.31 to 3.79 Å", "Mo–S from 2.31 to 3.80 Å"], "largest_move_of_a_sheet_atom_A": 1.83, "cell_moment_muB": {"r²SCAN+rVV10": 1.0, "HSE06+rVV10": 1.0, "rev-vdW-DF2": 1.0, "RPBE": 1.0}, "highest_filled_and_lowest_empty_level_from_the_upper_vacuum_eV": {"r²SCAN+rVV10": [-5.76, -5.49], "HSE06+rVV10": [-6.03, -5.43]}, "energy_of_bending_the_sheet_alone_eV": 5.43}, "lower_minimum_with_an_atom_of_the_sheet_out_of_its_place": {"under_the_deepest_that_counts_eV": 0.37, "height_A": 0.19, "from_the_axis_A": 1.81, "nearest_neighbours_A": {"S": [2.31, 2.33], "Mo": [2.49, 2.62, 2.67, 3.02]}, "sheet_bonds_opened": ["Mo–S from 2.31 to 4.33 Å", "Mo–S from 2.31 to 3.21 Å"], "sheet_bonds_made": ["Mo–S from 4.59 to 2.68 Å"]}, "path": {"about": "From above to below, in r²SCAN+rVV10, without the finer mesh. Energies count from the landing from above, and the images' include the smearing's entropy.", "steps": [{"minimum_eV": 0.0, "height_A": 1.28, "nearest_neighbours_A": {"Mo": [2.38, 2.38, 2.51, 3.08]}}, {"hop": "climbed", "top_eV": 0.33, "images_height_A": [1.28, 1.35, 1.49, 1.39, 1.31, 1.28], "images_eV": [0.0, 0.15, 0.33, 0.2, 0.1, 0.0], "images_cell_moment_muB": [1.0, 1.0, 1.0, 1.0, 1.0, 1.0]}, {"minimum_eV": 0.0, "height_A": 1.28, "nearest_neighbours_A": {"Mo": [2.38, 2.38, 2.51, 3.08]}}, {"hop": "climbed", "top_eV": 0.11, "images_height_A": [1.28, 1.22, 1.12, 0.79, 0.37, 0.19], "images_eV": [0.0, 0.05, 0.11, -0.12, -0.35, -0.37], "images_cell_moment_muB": [1.0, 1.0, 1.0, 1.0, 1.0, 1.0]}, {"minimum_eV": -0.37, "height_A": 0.19, "nearest_neighbours_A": {"S": [2.31, 2.33], "Mo": [2.49, 2.62, 2.67, 3.02]}}, {"hop": "climbed", "top_eV": 0.84, "images_height_A": [0.19, 0.1, -0.01, -0.03, 0.03, -0.1, -0.19], "images_eV": [-0.37, -0.19, 0.56, 0.84, 0.68, -0.12, -0.37], "images_cell_moment_muB": [1.0, 1.0, 1.0, 1.0, 1.0, 1.0, 1.0]}, {"minimum_eV": -0.37, "height_A": -0.19, "nearest_neighbours_A": {"S": [2.31, 2.33], "Mo": [2.49, 2.62, 2.67, 3.02]}}, {"hop": "climbed", "top_eV": 0.11, "images_height_A": [-0.19, -0.33, -0.47, -0.89, -1.12, -1.28], "images_eV": [-0.37, -0.38, -0.14, -0.13, 0.11, 0.0], "images_cell_moment_muB": [1.0, 1.0, 1.0, 1.0, 1.0, 1.0]}, {"minimum_eV": 0.0, "height_A": -1.28, "nearest_neighbours_A": {"Mo": [2.38, 2.38, 2.51, 3.09]}}, {"hop": "climbed", "top_eV": 0.33, "images_height_A": [-1.28, -1.31, -1.38, -1.49, -1.4, -1.31, -1.28], "images_eV": [0.0, 0.09, 0.19, 0.33, 0.21, 0.11, 0.0], "images_cell_moment_muB": [1.0, 1.0, 1.0, 1.0, 1.0, 1.0, 1.0]}, {"minimum_eV": 0.0, "height_A": -1.28, "nearest_neighbours_A": {"Mo": [2.38, 2.38, 2.51, 3.08]}}], "crosses_this_far_from_the_axis_A": 1.9, "higher_paths_tops_eV": [1.4]}, "structures": {"about": "Cartesian positions in Å, from r²SCAN+rVV10, of the guest and of 24 of the sheet's atoms about its way.", "cell": [[14.276, 8.242, 0.0], [-14.276, 8.242, 0.0], [0.0, 0.0, 17.0]], "empty": ["Mo 3.05 1.74 0.00", "S -3.13 3.54 1.55", "S -3.13 3.54 -1.55", "Mo 0.00 1.65 0.00", "Mo -1.56 4.42 0.00", "S 0.00 3.32 1.59", "S 0.00 3.32 -1.59", "Mo -3.07 -3.56 0.00", "S -1.51 -4.49 1.54", "S -1.51 -4.49 -1.54", "Mo 0.00 -3.51 0.00", "S 1.51 -4.49 1.54", "S 1.51 -4.49 -1.54", "Mo -1.57 -0.68 0.00", "Mo 3.07 -3.56 0.00", "Mo 1.57 -0.68 0.00", "S 2.95 -1.66 1.58", "S 2.95 -1.66 -1.58", "Mo -4.66 -0.88 0.00", "S -2.95 -1.66 1.58", "S -2.95 -1.66 -1.58", "S -4.67 0.93 1.55", "S -4.67 0.93 -1.55", "Mo -3.05 1.74 0.00"], "landing_from_above": ["Re -1.11 0.64 1.22", "Mo 3.05 1.85 0.01", "S -3.11 3.58 1.57", "S -3.11 3.56 -1.54", "Mo 0.40 1.82 -0.19", "Mo -1.54 4.49 -0.01", "S 0.10 3.43 1.50", "S 0.05 3.60 -1.70", "Mo -3.14 -3.68 -0.04", "S -1.57 -4.55 1.55", "S -1.54 -4.56 -1.57", "Mo -0.07 -3.57 0.01", "S 1.49 -4.50 1.57", "S 1.51 -4.49 -1.53", "Mo -1.37 -1.26 -0.18", "Mo 3.04 -3.56 0.03", "Mo 1.36 -0.79 0.07", "S 2.89 -1.67 1.61", "S 2.86 -1.65 -1.51", "Mo -4.66 -0.91 -0.01", "S -2.92 -1.80 1.50", "S -3.09 -1.84 -1.69", "S -4.66 0.90 1.57", "S -4.64 0.91 -1.54", "Mo -3.04 1.76 0.06"], "top_of_the_path": ["Re -1.39 -1.33 -0.05", "Mo 3.35 1.96 0.04", "S -3.18 3.61 1.59", "S -3.18 3.62 -1.57", "Mo 1.09 1.65 0.08", "Mo -1.57 4.37 0.01", "S 0.09 3.30 1.58", "S 0.08 3.22 -1.53", "Mo -3.15 -3.72 -0.01", "S -1.58 -4.61 1.56", "S -1.58 -4.62 -1.58", "Mo -0.12 -3.63 -0.01", "S 1.47 -4.52 1.54", "S 1.47 -4.52 -1.56", "Mo -1.12 1.09 -0.07", "Mo 3.01 -3.58 -0.01", "Mo 1.16 -0.98 -0.01", "S 2.81 -1.67 1.55", "S 2.82 -1.66 -1.56", "Mo -4.65 -0.91 -0.02", "S -2.93 -1.82 1.56", "S -2.96 -1.85 -1.63", "S -4.79 0.86 1.59", "S -4.79 0.87 -1.60", "Mo -3.34 1.85 0.00"]}, "run_times": ["relaxation with r²SCAN+rVV10 in our DFT code (3 atoms): 6 s on 8 vCPUs (AMD EPYC).", "starting structures, relaxed by the learned potential PET-MAD-S 1.6 (75 atoms): 55 s on 4 vCPUs (AMD EPYC).", "r²SCAN+rVV10 relaxations in our DFT code, with searches for lower electronic states, 25 runs (75 to 76 atoms): 271 to 1,716 s each on 16 vCPUs (AMD EPYC, AMD EPYC 9755, Intel Xeon).", "a search for resting places and paths, by the learned potential PET-MAD-S 1.6 (76 atoms): 973 s on 8 vCPUs (Intel Xeon).", "r²SCAN+rVV10 climbing elastic band in our DFT code, with a search for lower electronic states at its top, 6 runs (76 atoms): 1,718 to 4,585 s each on 16 vCPUs (AMD EPYC, AMD EPYC 9755, Intel Xeon).", "single points in our DFT code, with searches for lower electronic states, by r²SCAN+rVV10, rev-vdW-DF2, RPBE, 4 runs (1 to 76 atoms): 41 to 1,197 s each on 16 vCPUs (AMD EPYC, AMD EPYC 9755).", "HSE06+rVV10 single point in our DFT code, started from r²SCAN+rVV10's, with searches for lower electronic states, 2 runs (76 atoms): 33 to 61 s each on one H100.", "single points in our DFT code, with searches for lower electronic states, by r²SCAN+rVV10 (75 atoms): 734 s on 16 vCPUs (Intel Xeon).", "HSE06+rVV10 single point in our DFT code, started from r²SCAN+rVV10's, with searches for lower electronic states, 2 runs (1 to 75 atoms): 19 to 61 s each on one H200.", "r²SCAN+rVV10 relaxation of the solid metal in our DFT code (2 atoms): 11 s on 8 vCPUs (AMD EPYC)."]}